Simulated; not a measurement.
{"formula": "MgPd12Au3", "space_group": "P4/mmm", "property": "plasma frequency and Fermi velocity", "method": {"name": "r²SCAN", "program": "The DFT code and BoltzTraP2 26.3.1", "known_error": "In our tests on 28 metals, its plasma frequencies missed the measured ones by 13% in the median and were mostly too high, most of all in the magnets Fe and FeSn, at 1.7 and 2.6 times the measured."}, "notes": ["BoltzTraP2 interpolated the bands from 10008 irreducible k-points. The sums over the Fermi surface are at 300 K, without spin–orbit coupling. The plasma frequency is Drude's, unscreened. All electrons are taken to have one mean free path λ, which isn't calculated. Correlations that make electrons heavier are left out.", "These are the figures of the magnetic order that is given, and can change much with that order.", "The remaining notes are on the crystal's structure and ground state.", "r²SCAN can give a metal moments that are too large, or that the real one lacks, and can choose the wrong order."], "structure": {"cell": {"a": 3.95, "c": 15.832}, "sites": [["Mg", "1a", 0, 0, 0], ["Pd", "1c", 0.5, 0.5, 0], ["Pd", "1d", 0.5, 0.5, 0.5], ["Pd", "2h", 0.5, 0.5, 0.248], ["Pd", "4i", 0, 0.5, 0.1221], ["Pd", "4i", 0, 0.5, 0.3743], ["Au", "1b", 0, 0, 0.5], ["Au", "2g", 0, 0, 0.2484]], "relaxed_in": "r²SCAN", "starting_structure": "a calculated one from the Alexandria database"}, "values": {"plasma_frequency_eV": 5.13, "rms_fermi_velocity_1e5_m_per_s": 3.82, "resistivity_times_mean_free_path_1e-16_ohm_m2": 9.01, "lowest_plasma_frequency_eV": 4.86, "highest_plasma_frequency_eV": 5.26, "resistivity_times_mean_free_path_along_best_axis_1e-16_ohm_m2": 8.71, "resistivity_times_mean_free_path_along_worst_axis_1e-16_ohm_m2": 9.68, "spin_polarisation_of_current_percent": 10}, "ground_state": {"method": "r²SCAN", "program": "dft", "energy_above_hull_meV_per_atom": 10, "magnetic_order": "ferromagnetic"}, "notes_on_the_results": {"notes": ["The plasma frequency is 5.26 eV in the ab plane and 4.86 along c, with a root mean square of 5.13.", "The resistivity times λ is 8.71 × 10⁻¹⁶ Ω m² in the ab plane and 9.68 along c, with a harmonic mean of 9.01.", "The mean plasma frequency is 3.80 eV for the majority spin and 3.45 eV for the minority spin, which add in squares. In these sums the two spins have 0.44 and 0.62 states per eV and atom, with root-mean-square velocities of 4.41 and 3.36 × 10⁵ m/s. With one relaxation time, the current's spin polarisation is 10%, in favour of the majority spin.", "The remaining notes are on the crystal's structure and ground state.", "Spin–orbit coupling takes the ground state's largest spin moment from 0.09 to 0.06 μB."]}, "run_times": {"this_property": ["r²SCAN single point with band energies, 74 runs (16 atoms, 864 k-points, spin-polarised): from 39 s (bands at 44 k-points) to 3.8 min (bands at 268 k-points) on 16 vCPUs, summing to 2.1 h.", "BoltzTraP2, band interpolation and Boltzmann transport, 5 runs (16 atoms, 36 bands): from 9 s (44 irreducible k-points) to 35 s (1,356 irreducible k-points) on 4 vCPUs (AMD EPYC), summing to 90 s.", "BoltzTraP2, band interpolation and Boltzmann transport, 2 runs (16 atoms, 36 bands): 1.9 min (3,750 irreducible k-points) and 8.4 min (10,008 irreducible k-points) on 32 vCPUs (Intel Xeon).", "Together these used 38 vCPU-hours."]}}